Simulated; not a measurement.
{"formula": "HoZrSb", "space_group": "I4/mmm", "property": "surface energy and work function", "of": {"face": "(1 0 1)", "terminations": ["half a plane of Ho, with Zr at 0.72 Å beneath it as cut", "half a plane of Ho, with Sb at 0.78 Å beneath it as cut"]}, "method": {"name": "r²SCAN+rVV10 on a slab", "program": "our DFT code", "known_error": "In our r²SCAN tests on four faces of Fe and Ni, work functions were 0.25 to 1.0 eV too low, and Fe's mean surface energy matched measurement; other magnets' are untested."}, "notes": ["Those differ slightly, which adds to the error of any difference between the runs, and can by itself fail a check.", "The slab was started in the crystal's magnetic order, and no other was tried at the face.", "The surface stress is rough: in our test on one face of a metal, it went from 0.8 to 1.9 N/m with the mesh and the thickness.", "The cut leaves half of one plane on each side, and a face that ends in a whole plane can have very different values.", "The slab's two sides differ, so its energy and stress are their means, and any pair of numbers is in the order of the terminations.", "The slab is bare and stoichiometric. A learned potential (PET-OMat) chose its cut and starting positions, from which r²SCAN+rVV10 relaxed it, with its middle held. A reconstruction may have been missed, and no other thickness was tried.", "The values leave out spin–orbit coupling.", "The remaining notes are on the crystal's structure and ground state.", "Ho is calculated as trivalent, with its 4f electrons held in the core, so their moment and levels are left out. Its PAW file is pslibrary's, regenerated with an added f projector that was set by agreement with VASP.", "The ground state's values with spin–orbit coupling are our DFT code's without it, plus the changes that VASP finds in r²SCAN, since our DFT code can't add it with our PAW files that hold 4f electrons in the core."], "caution": "The crystal's structure or ground state is in some doubt; see the notes after the results.", "structure": {"cell": {"a": 4.24, "c": 16.494}, "sites": [["Ho", "4e", 0, 0, 0.1766], ["Zr", "4c", 0, 0.5, 0], ["Sb", "4e", 0, 0, 0.366]], "relaxed_in": "r²SCAN+rVV10", "starting_structure": "a calculated one from the Materials Project", "slab": {"atoms": 36, "thickness_A": 12.3, "surface_cell": {"a": 4.24, "b": 17.03, "gamma": 90.0}}}, "values": {"mean_surface_energy_J_per_m2": 1.66, "work_function_eV": [3.34, 3.56], "mean_tensile_surface_stress_averaged_over_directions_N_per_m": 1.2, "outer_atoms_move_out_from_slab_middle_A": [{"Ho": -0.1}, {"Ho": -0.33}]}, "ground_state": {"method": "r²SCAN+rVV10", "program": "our DFT code", "energy_above_hull_meV_per_atom": 0, "magnetic_order_without_4f_moments": "ferromagnetic", "kind_of_order_is_decided_in_this_method": false}, "notes_on_the_results": {"notes": ["The cut breaks 12.5 Ho–Sb (3.08 to 3.12 Å), 8.3 Ho–Zr (3.60 Å), 5.5 Ho–Ho (3.85 Å), 5.5 Zr–Sb (3.06 Å) and 5.5 Zr–Zr (3.00 Å) bonds per nm², for the two new faces together.", "Another cut of this face gives 1.61 J/m², as the mean of its two sides.", "Another cut of this face gives 1.71 J/m².", "The remaining notes are on the crystal's structure and ground state.", "The magnetic order is undecided, since the lowest states are too close to rank with confidence. DFT often gives a metal weak moments, outside its 4f shells, that the real one lacks, so this one's may not be real. In the real crystal, ordered 4f spins can induce such weak moments, and set their order."]}, "run_times": {"this_property": ["The learned potential PET-OMat, first guess at the structure, which DFT may not use (6 atoms): 12 s on 4 vCPUs (AMD EPYC).", "The learned potential PET-OMat, screening and relaxations of candidate slabs, 3 runs (at most 96 atoms): from 37 s (1 face) to 2.4 min (12 faces) on 16 vCPUs (AMD EPYC), summing to 3.6 min.", "Our DFT code, r²SCAN+rVV10 relaxation in a fixed cell (12 atoms, 81 k-points, spin-polarised, cell with vacuum, 4 steps): 62 s on 4 vCPUs (Intel Xeon 6975P-C).", "Our DFT code, r²SCAN+rVV10 relaxation in a fixed cell (12 atoms, 81 k-points, spin-polarised, cell with vacuum, 4 steps): 5 s on one H100 GPU.", "Our DFT code, r²SCAN+rVV10 single point, 4 runs: from 41 s (12 atoms, 169 k-points, cell with vacuum) to 3.9 min (6 atoms, 1,352 k-points, spin-polarised) on 4 vCPUs, summing to 7.5 min.", "Our DFT code, r²SCAN+rVV10 relaxation in a fixed cell, 3 runs (spin-polarised, cell with vacuum): from 18 min (18 atoms, 45 k-points, 4 steps) to 39 min (24 atoms, 36 k-points, 5 steps) on 16 vCPUs (AMD EPYC), summing to 90 min.", "Our DFT code, r²SCAN+rVV10 relaxation in a fixed cell (36 atoms, 27 k-points, spin-polarised, cell with vacuum, 9 steps): 97 min on 32 vCPUs (AMD EPYC).", "Our DFT code, r²SCAN+rVV10 single point, 13 runs (spin-polarised): from 2.1 min (6 atoms, 1,560 k-points) to 13 min (36 atoms, 52 k-points, cell with vacuum) on 16 vCPUs, summing to 68 min.", "Our DFT code, r²SCAN+rVV10 relaxation in a fixed cell, with its SCF unconverged (36 atoms, 27 k-points, spin-polarised, cell with vacuum): 20 min on 16 vCPUs (AMD EPYC).", "Our DFT code, r²SCAN+rVV10 relaxation in a fixed cell (48 atoms, 18 k-points, spin-polarised, cell with vacuum, 6 steps): 4.5 min on 16 vCPUs (AMD EPYC).", "Together these used 102 vCPU-hours and 5 s of an H100.", "These runs were for 6 cuts of its faces together."]}}